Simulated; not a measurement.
{"film": "amorphous In–Ga–Zn oxide (In:Ga:Zn = 1:3:6)", "defect": "one added H", "method": "Plane-wave PAW DFT in VASP 6.6.1, with the potentials In_d, Ga_d_GW, Zn, O and H, at 450 eV, in a periodic amorphous cell of about 72 metal atoms, made self-consistent at the one k-point (¼, ¼, ¼). Each run begins with a rough one in PBEsol, which in a charged cell gives a BRMIX warning, as it starts from neutral atoms. Every run is a single point at a structure that r²SCAN relaxed in our DFT code, in a cell that a learned potential had quenched. A defect's structure is a minimum from a search about one site. It needn't be the lowest there, nor its charge the stable one. The cell has one defect for about 100 O, and a uniform background cancels any charge. Its O are matched to the perfect film's by the least movement, which also names any vacant site, and a distance from the defect is from the nearest of that site and its H. r²SCAN and LAK are meta-GGAs, and HSE06 is a screened hybrid. A quadrupole coupling, as NMR sees it, is C_Q = eQV_zz/h, where V_zz is the largest principal value in size of the electric field gradient at the nucleus, with the atoms at rest and no spin. η is that tensor's asymmetry, from 0 to 1, and near 1 the sign of C_Q means little. Q is 2.85783 for ²H, −25.58 for ¹⁷O, 772 for ¹¹⁵In, 107 for ⁷¹Ga and 122 for ⁶⁷Zn, in mb (Pyykkö, Mol. Phys. 116, 1328, 2018), the last good to 8%. The cores are frozen, so their polarisation is left out. The atoms described are any H, any hydroxyl's O, the nearest metal to any H on metal and, where electrons are trapped, the nearby metal or pair of metals whose spheres gain most s electrons in r²SCAN. Beside an H, those must also match the metals that hold the electrons in our DFT code. If that leaves no O or no metal, the most changed one is added, which is that within 4 Å whose 1s level the defect moves most, up or down. In, Ga and Zn count as bonded to O within 2.65, 2.35 and 2.5 Å, and to H within 2.45, 2.2 and 2.25, and H to O within 1.3.", "film's_making": "The film is modelled by 8 cubic, periodic and stoichiometric cells of 154 atoms, with no surface and no hydrogen of their own. A learned potential cooled each from a melt, at 10 K/ps from 1,900 to 700 K, at no pressure. r²SCAN relaxed the cells to zero pressure, though a cube keeps a shear stress of about 1 GPa, and aged them: it put a vacancy (neutral, and +2) or a proton at each O, or a hydride beside each metal atom, relaxed, undid that and relaxed again, and kept any form that was over 0.04 eV lower with no O–O or metal–metal bond. A wider search can still find lower ones. A sputtered or ALD film isn't made so, and its structure may differ.", "known_errors": "Against PySCF's r²SCAN with all electrons in 11 small molecules, the gradients at In, Ga and Zn were on average 10 to 12% too small with the usual potentials, and 2 to 4% with semicore ones, which free the next s and p shells. With either they were about 4% too small at O, and 3% too large at H. In four cells of amorphous InGaZnO₄, semicore potentials raised In's by 10%, Ga's by 9% and Zn's by 4%. No value here is corrected for that. In five defects' cells with the usual potentials, a cutoff of 600 eV or four k-points moved an element's in r²SCAN by under 1% on average. No larger cell was tried, and no second code has repeated a film.", "lab_check": "Against seven measured couplings of Zn, Ga and O in crystalline oxides and hydroxides, r²SCAN's median miss was 20%, which misses our bar of 15%, LAK's 20% and HSE06's 18%. r²SCAN's were 20 to 26% too small at three Ga, 43% at the one Zn, and up to 17% too large at three O. With semicore potentials, which we tried afterwards, its median miss was 18%. We found none at In or H, or in a film.", "series": "Quadrupole couplings: added H atoms in amorphous In–Ga–Zn oxide (In:Ga:Zn = 1:3:6)", "cell": {"name": "cell 4, site 107", "atoms_with_no_defect": "In7 Ga21 Zn42 O84", "side_Å": 12.47, "film's_density_g/cm³": 5.44}, "charge": "+1", "hydrogen_is": "a hydroxyl", "atoms_within_4_Å_of_the_defect_or_described_below,_by_their_numbers_in_this_cell,_xyz_in_Å": "H 154: 0.00 0.00 0.00; O 71: -0.74 0.36 0.51; O 78: 1.55 -0.07 -1.58; Zn 63: -0.19 1.70 1.85; In 5: -2.42 -0.71 -0.29; O 100: -1.15 -2.43 -0.37; O 87: 1.82 1.74 1.16; Zn 38: 1.97 -0.16 1.96; Zn 56: 0.05 0.29 -2.77; In 6: 1.80 1.89 -0.97; O 134: -1.56 -0.67 -2.33; O 118: 0.96 -1.85 2.21; O 102: -0.09 2.93 -0.94; Zn 36: 0.04 -3.04 0.97; O 152: 0.56 0.67 3.27; Zn 57: -2.19 2.68 -0.06; Ga 23: -1.04 -2.58 -2.21; O 103: -3.37 1.22 -0.56; O 131: -3.24 -1.24 1.55; O 104: -1.24 3.25 1.57; Zn 48: -0.19 -1.03 3.76; Zn 45: 2.98 -1.18 -2.33", "about_this_form": ["The perfect film here is a lower form of the cell, to which the search for this defect led."], "nuclei": [{"nucleus": "²H of atom 154", "is": "a hydroxyl's H", "neighbours_(and_how_many_O_each_metal_has)": "nearest O at 0.970 and 2.22 Å; its O has Zn at 1.97 Å (4 O), In at 2.15 Å (5 O)", "C_Q_MHz": {"r²SCAN": 0.283, "LAK": 0.283, "HSE06": 0.285}, "η": {"r²SCAN": 0.08, "LAK": 0.08, "HSE06": 0.08}}, {"nucleus": "¹⁷O of atom 71", "is": "a hydroxyl's O", "neighbours_(and_how_many_O_each_metal_has)": "Zn at 1.97 Å (4 O), In at 2.15 Å (5 O); H at 0.970 Å", "from_the_defect_Å": 0.97, "in_the_perfect_film": "Zn at 1.92 Å (4 O), Zn at 1.98 Å (4 O), In at 2.03 Å (5 O)", "moved_from_there_Å": 1.03, "in_the_perfect_film_in_r²SCAN": {"C_Q_MHz": 4.03, "η": 0.6}, "C_Q_MHz": {"r²SCAN": -7.19, "LAK": -7.47, "HSE06": -7.21}, "η": {"r²SCAN": 0.88, "LAK": 0.77, "HSE06": 0.93}}, {"nucleus": "⁶⁷Zn of atom 48", "is": "the most changed metal within 4 Å", "neighbours": "O at 1.90, 1.93, 2.10 and 2.19 Å; nearest metal Zn at 2.66 Å", "from_the_defect_Å": 3.9, "in_the_perfect_film": "O at 1.90, 1.98, 2.01 and 2.09 Å; nearest metal Zn at 2.81 Å", "moved_from_there_Å": 1.01, "in_the_perfect_film_in_r²SCAN": {"C_Q_MHz": -23.5, "η": 0.9}, "C_Q_MHz": {"r²SCAN": -32.6, "LAK": -32.9, "HSE06": -34.4}, "η": {"r²SCAN": 0.44, "LAK": 0.44, "HSE06": 0.41}}], "other_atoms_within_4_Å": {"columns": "the atom (and its neighbours), its distance from the defect in Å, C_Q in MHz in the perfect film in r²SCAN, the same here in r²SCAN, LAK and HSE06, and η here in r²SCAN", "rows": ["O 78 (InZn2) 2.22 4.53 -3.69 -3.50 -3.88 0.95", "Zn 63 (4 O) 2.52 25.9 27.5 27.9 28.1 0.94", "In 5 (5 O) 2.54 -158 232 232 248 0.21", "O 100 (InGaZn) 2.71 4.35 4.39 4.07 4.59 0.33", "O 87 (InGaZn2) 2.77 -2.72 2.97 2.82 3.11 0.69", "Zn 38 (4 O) 2.78 37.0 38.5 39.3 38.7 0.15", "Zn 56 (4 O) 2.78 36.5 32.8 33.4 33.0 0.14", "In 6 (5 O) 2.79 169 135 134 141 0.15", "O 134 (InGaZn2) 2.88 -2.68 -1.97 -1.85 -2.10 0.34", "O 118 (Zn4) 3.04 1.58 1.88 1.70 1.98 0.70", "O 102 (In2Zn2, was In2Zn) 3.08 -3.32 -3.56 -3.44 -3.66 0.53", "Zn 36 (4 O) 3.19 14.5 -14.8 -15.0 -15.5 0.71", "O 152 (InZn3) 3.39 -2.76 -2.29 -2.22 -2.42 0.68", "Zn 57 (4 O, was 3 O) 3.46 49.2 29.0 29.5 29.4 0.54", "Ga 23 (5 O) 3.55 17.4 20.3 20.5 21.2 0.20", "O 103 (InGaZn) 3.62 -3.34 4.06 3.67 4.28 0.70", "O 131 (InZn2, was InZn3) 3.80 -2.85 4.63 4.19 4.82 0.35", "O 104 (Zn4) 3.81 1.81 -2.26 -2.11 -2.33 0.86", "Zn 45 (4 O) 3.96 20.1 23.2 23.6 23.7 0.70"]}, "run_times": ["r²SCAN ground state, with core levels and field gradients, in VASP, 2 runs (154 to 155 atoms): 480 to 485 s each on 16 vCPUs (Intel Xeon).", "LAK ground state, with core levels and field gradients, in VASP (155 atoms): 576 s on 16 vCPUs (Intel Xeon).", "HSE06 ground state, with core levels and field gradients, in VASP (155 atoms): 2,401 s on 16 vCPUs (Intel Xeon)."]}